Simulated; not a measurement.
{"formula": "InN", "space_group": "P6_3mc", "property": "a dopant's or impurity's charge states, levels and formation energy", "of": {"defect": "Rh on In's site"}, "series": ["Guests on In's site in InN (P6_3mc)", "Rh on In's site in different crystals"], "results": {"r²SCAN": {"method": {"name": "r²SCAN supercell at one k-point, searched from several starting structures in PBEsol, corrected for its size, and set against HSE06's band edges, with the energies of the states that are stable or nearly so from a larger supercell of 140 atoms at four k-points", "program": "VASP 6.6.1 for the supercells and the alignment of the band edges, and our DFT code for the host's permittivities, gap in HSE06 and competing phases, with our own scripts for the search, the relaxations and the size correction", "known_error": "As it's run here, against 33 measured levels of 4d and 5d metals on a site (21 in Si or Ge), this method was 0.18 eV off on average, or 14% of the gap (35% at worst), and mostly too high, where guessing mid-gap is 26% off. Any that it didn't find in the gap (5) count as at its edge. That passed our mark. For impurities of all sorts it missed our pass mark in Ge, since it lacked over a fifth of the levels and it often mistook the change from one guest to another: 29 levels were 24% of the gap off on average, and mostly too high. The tests of the method as it's run here weren't blind: the calculation, and our rules for which values count, were refined after results on those cases had been seen, though nothing was fitted to them. Formation energies were checked only for 8 interstitial 3d metals in Si, and were 0.43 eV (16%) from measured ones on average, and mostly too low.", "formation_energies": "They are VASP's, all lowered by 0.01 eV, which is our DFT code's difference from it on single points at a charge of +2, each with its own elements. That is because VASP's PAW files here are lighter."}, "values": {"host_band_gap_in_HSE06_eV": 0.68, "stable_charges": [2, 1, 0], "transition_levels": [{"charges": "+2/+1", "rests_on": "a hydrogen-like model with r²SCAN's band mass", "above_valence_band_eV": 0.66, "below_conduction_band_eV": 0.02, "kind": "shallow donor"}, {"charges": "+1/0", "rests_on": "a hydrogen-like model with r²SCAN's band mass", "above_valence_band_eV": 0.67, "below_conduction_band_eV": 0.01, "kind": "shallow donor"}], "formation_energy_with_fermi_level_at_valence_band_top_eV": {"+3": 2.73, "+2": 2.55, "+1": 3.21, "0": 3.88}, "formation_energy_with_fermi_level_in_mid_gap_eV": 3.23, "growth_for_these_energies": {"chemical_potentials_from_elements_at_0_K_eV": {"Rh": -1.58, "In": 0.0}, "in_equilibrium_with": ["elemental In", "solid Rh₂In₉ (structure by analogy)"]}}, "bader_charges": {"method": "Bader's partition of r²SCAN's density in our DFT code, on VASP's structures and spins, in units of e. They are usually much smaller than formal charges.", "by_the_cell's_charge": {"+2": {"guest": 1.21, "atom_that_it_replaces": 1.55, "nearest_neighbours": [{"element": "N", "count": 4, "mean_charge": -1.26, "in_the_perfect_crystal": -1.55}]}}}, "second_code": {"method": "Our DFT code repeated the stable states in r²SCAN as single points on VASP's structures and spins, with its own PAW files and its own energies of the elements. It then searched each for a lower electronic state, with the spin free and the atoms held. The structures, the band edges, any change in a larger supercell and any hydrogen-like estimate are taken from the first calculation, so those aren't checked.", "formation_energy_from_the_elements_in_mid_gap": {"VASP_eV": 1.66, "dft_eV": 1.65, "difference_as_percent": -0.6}, "search_by_charge": {"+2": "It found no state more than 0.05 eV lower."}}}, "HSE06": {"method": {"name": "HSE06 supercell at one k-point, with the atoms relaxed from where r²SCAN left them after a search in PBEsol, and corrected for its size, with r²SCAN's changes of energy in a larger supercell of 140 atoms at four k-points", "program": "Our DFT code, after the semilocal runs in VASP 6.6.1, with our own scripts for the search, the relaxations and the size correction", "known_error": "As it's run here, against 33 measured levels of 4d and 5d metals on a site (21 in Si or Ge), this method was 0.12 eV off on average, or 10% of the gap (32% at worst), and mostly too high, where guessing mid-gap is 26% off. Any that it didn't find in the gap (6) count as at its edge. That passed our mark. For impurities of all sorts it missed our pass mark in Ge, since it lacked over a fifth of the levels and it often mistook the change from one guest to another: 30 levels were 24% of the gap off on average, and mostly too high. The tests of the method as it's run here weren't blind: the calculation, and our rules for which values count, were refined after results on those cases had been seen, though nothing was fitted to them."}, "values": {"host_band_gap_eV": 0.68, "stable_charges": [2, 1, 0], "transition_levels": [{"charges": "+2/+1", "rests_on": "a hydrogen-like model with r²SCAN's band mass", "above_valence_band_eV": 0.66, "below_conduction_band_eV": 0.02, "kind": "shallow donor"}, {"charges": "+1/0", "rests_on": "a hydrogen-like model with r²SCAN's band mass", "above_valence_band_eV": 0.68, "below_conduction_band_eV": 0.0, "kind": "shallow donor"}]}}, "DD-RSH-CAM": {"method": {"name": "DD-RSH-CAM supercell at one k-point, with the atoms relaxed from where r²SCAN left them after a search in PBEsol, and corrected for its size, with r²SCAN's changes of energy in a larger supercell of 140 atoms at four k-points", "program": "Our DFT code, after the semilocal runs in VASP 6.6.1, with our own scripts for the search, the relaxations and the size correction", "known_error": "As it's run here, against 31 measured levels of 4d and 5d metals on a site (21 in Si or Ge), this method was 0.17 eV off on average, or 13% of the gap (32% at worst), and mostly too high, where guessing mid-gap is 25% off. Any that it didn't find in the gap (6) count as at its edge. That passed our mark. It gave no value for 2 more. For impurities of all sorts it missed our pass mark in Ge, since it lacked over a fifth of the levels and it often mistook the change from one guest to another: 30 levels were 23% of the gap off on average, and mostly too high. The tests of the method as it's run here weren't blind: the calculation, and our rules for which values count, were refined after results on those cases had been seen, though nothing was fitted to them."}, "values": {"host_band_gap_eV": 0.68, "stable_charges": [2, 1, 0], "transition_levels": [{"charges": "+2/+1", "rests_on": "a hydrogen-like model with r²SCAN's band mass", "above_valence_band_eV": 0.66, "below_conduction_band_eV": 0.02, "kind": "shallow donor"}, {"charges": "+1/0", "rests_on": "a hydrogen-like model with r²SCAN's band mass", "above_valence_band_eV": 0.68, "below_conduction_band_eV": 0.0, "kind": "shallow donor"}]}}}, "agreement": "The functionals r²SCAN, HSE06 and DD-RSH-CAM agree that this defect can turn positive (a donor level), and that it is stable at a charge of +2, +1 and 0. A level counts here however deep it is, and needn't dope the crystal. Of the levels that can be compared, (+1/0) differs most: r²SCAN, HSE06 and DD-RSH-CAM make it shallow by the same hydrogen-like model, and differ by 1% of the gap. These results aren't independent: the hybrids start from r²SCAN's structures and spins, or from each other's, and try no other charge, and r²SCAN takes HSE06's band edges.", "formation_energy_from_the_elements_in_mid_gap": {"about": "The guest comes from its element at 0 K, and any atom that it replaces returns to its own, so no compound limits their chemical potentials. The Fermi level is in the middle of HSE06's gap, and each method has its own lowest charge there. The elements have r²SCAN's structures and magnetic orders in each method, but for weak moments and moves worth under 0.05 eV, and any change that r²SCAN found in a larger supercell is added in each. Unless it's noted otherwise, the r²SCAN and rev-vdW-DF2 values are VASP's, shifted by our DFT code's difference from it on single points in r²SCAN. The HSE06 value comes from the same code and supercells as its levels, with no dispersion forces. The rev-vdW-DF2 value comes from single points in VASP on r²SCAN's structures and spins, at each charge within 0.5 eV of the lowest in r²SCAN. HSE06's and rev-vdW-DF2's formation energies haven't been checked against measurements. HSE06's value rests on elemental Rh, and a hybrid is poorly suited to a metal with partly filled d bands.", "r²SCAN": {"program": "VASP, shifted towards our DFT code", "charge": 2, "energy_eV": 1.65}, "HSE06": {"program": "our DFT code", "charge": 2, "energy_eV": 1.7, "by_charge_with_fermi_level_at_valence_band_top_eV": {"+2": 1.02}}, "rev-vdW-DF2": {"program": "VASP, shifted towards our DFT code", "charge": 2, "energy_eV": 1.42}, "agreement": {"on_the_sign": "they agree", "spread_eV": 0.28, "spread_as_percent_of_the_mean_size": 18}}, "explaining_quantities": {"about": "These are for the first supercell, and the charges that came out stable, except those whose energy is only an estimate. Each functional relaxes from the last one's structure, and stops once it's predicted to gain under 8 meV more (16 in r²SCAN, after its first step), so distances may be a few hundredths of an Å off its own minimum, or still the last one's. One k-point can split bonds that should be equal, by as much as 6% for a soft centre in a narrow gap, and so a splitting of that size doesn't show a real distortion. A guest's move off its site may be false too. Orbitals are Kohn–Sham ones at the supercell's one k-point, which misses the band edges, and count from that functional's own valence-band top with no correction for the cell's charge, so they aren't transition levels. The nearest atoms needn't all be bonded.", "host_band_edges_on_r²SCAN's_structure_with_the_mean_potentials_aligned": {"r²SCAN": {"valence_band_top_eV": 0.0, "conduction_band_bottom_eV": 0.08}, "HSE06": {"valence_band_top_eV": -0.49, "conduction_band_bottom_eV": 0.19}}, "host_static_permittivity_in_HSE06_principal_values": [12.0, 12.0, 13.5], "r²SCAN": {"moments_and_shares": "within VASP's atomic spheres", "nearest_atoms_of_the_replaced_atom_Å": {"N": [2.16, 2.16, 2.16, 2.17]}, "by_charge": {"+2": {"nearest_atoms_Å": {"N": [1.94, 1.95, 1.95, 1.96]}, "guest_off_its_site_Å": 0.03, "largest_move_of_a_host_atom_Å": 0.24, "the_cell's_moment_μB": 0, "highest_filled_orbital": {"eV": -0.14, "percent_on_the_guest": 28}, "lowest_empty_orbital": {"eV": 0.89, "percent_on_the_guest": 33}}}}, "HSE06": {"moments_and_shares": "Hirshfeld's and Voronoi's, in our DFT code", "nearest_atoms_of_the_replaced_atom_Å": {"N": [2.16, 2.16, 2.16, 2.17]}, "by_charge": {"+2": {"nearest_atoms_Å": {"N": [1.93, 1.93, 1.94, 1.95]}, "guest_off_its_site_Å": 0.03, "largest_move_of_a_host_atom_Å": 0.25, "the_cell's_moment_μB": 0, "highest_filled_orbital": {"eV": -0.25, "percent_on_the_guest": 3}, "lowest_empty_orbital": {"eV": 1.56, "percent_on_the_guest": 18}}}}, "DD-RSH-CAM": {"moments_and_shares": "Hirshfeld's and Voronoi's, in our DFT code", "nearest_atoms_of_the_replaced_atom_Å": {"N": [2.16, 2.16, 2.16, 2.17]}, "by_charge": {"+2": {"nearest_atoms_Å": {"N": [1.93, 1.93, 1.93, 1.94]}, "guest_off_its_site_Å": 0.02, "largest_move_of_a_host_atom_Å": 0.25, "the_cell's_moment_μB": 0, "highest_filled_orbital": {"eV": -0.27, "percent_on_the_guest": 1}, "lowest_empty_orbital": {"eV": 1.79, "percent_on_the_guest": 14}}}}}, "structure": {"host": {"relaxed_in": "r²SCAN", "relaxed_by": "our DFT code", "cell": {"a": 3.547, "c": 5.722}, "sites": [["In", "2b", "1/3", "2/3", 0], ["N", "2b", "1/3", "2/3", 0.3794]], "starting_structure": "a measured one from the Crystallography Open Database"}, "defect_in_r²SCAN": {"supercell_vectors_Å": [[10.642, 0.0, 0.0], [5.321, 9.217, 0.0], [0.0, 0.0, 11.444]], "the_16_nearest_atoms_from_the_guest_by_charge_Å": {"+2": [["N", -1.6, -0.93, -0.59], ["N", 1.61, -0.91, -0.59], ["N", 0.02, 1.85, -0.6], ["N", 0.01, 0.0, 1.96], ["In", 0.01, 2.02, -2.86], ["In", 1.76, -1.01, -2.85], ["In", -1.75, -1.02, -2.86], ["In", -1.79, -1.04, 2.85], ["In", 0.01, 2.07, 2.85], ["In", 1.8, -1.04, 2.85], ["In", -3.55, 0.04, 0.05], ["N", 0.0, -0.01, -3.56], ["In", -1.74, -3.1, 0.05], ["In", -1.8, 3.08, 0.04], ["In", 1.76, -3.1, 0.04], ["In", 1.83, 3.07, 0.05]]}}}, "notes": {"on all the methods": ["Charges from +4 to −2 were calculated, in a supercell of 72 atoms whose images lie 10.6 Å apart. There, at one mean-value k-point, away from Γ, VASP relaxed 43 defect structures with PBEsol, and then, with r²SCAN, the best at each charge that the defect held. A relaxation stops, often at its first step in the second functional, once it is predicted to gain under 4 meV more in the first or 8 meV in the second (16 after its first step), and that gain is counted. One that runs out of steps may have up to 50 meV left. The size correction (after Kumagai and Oba) uses a static permittivity of 12.0 to 13.5 by axis, from our DFT code's perturbation theory with HSE06. That permittivity may not be converged. Of the structures in PBEsol, 12 began from random distortions, at charges of +3, +2 and +1. Where PBEsol left other forms near the best there, the lowest few were relaxed in r²SCAN too. That stage found no clearly lower state that is counted.", "An electron that might trap itself beside it wasn't sought.", "With so narrow a gap in r²SCAN the bands are far from parabolic, so the band mass is rough, and so is a shallow level's depth.", "Only the nearest neighbours are listed, so longer bonds may be left out.", "Every value leaves out spin–orbit coupling.", "The host was relaxed with its symmetry kept. On a coarser k-mesh that both codes took, VASP's gap with the supercell's PAW files differs from our DFT code's in HSE06 by −0.010 eV (−1.4%), and in DD-RSH-CAM by +0.002 eV (+0.3%).", "DD-RSH-CAM's share of exact exchange comes from the electronic permittivity in HSE06, since r²SCAN nearly closes the gap, and wasn't made self-consistent. Fitted to the screening in the random-phase approximation on r²SCAN's bands, its inverse range is 1.35 Å⁻¹.", "The search can still miss a lower structure. In 91 settled defects of a random sample, twelve further random starting structures at each charge that they held lowered the least energy at some Fermi level by over 0.1 eV in 11, in r²SCAN's first supercell. The median of those falls was 0.4 eV (17% of the gap), and the largest 1.9 eV. Counting unstable charges too, 27 of 424 states fell by over 0.1 eV. This record's values include no such further random structures.", "To scale any error here, 0.1 eV is 15% of this crystal's gap in HSE06. The tests and other runs of ours that the methods' notes cite mostly used earlier builds of the programs."], "on r²SCAN": ["Aligned by the mean electrostatic potential, HSE06's valence-band top lies 0.49 eV below r²SCAN's, and its conduction-band bottom 0.11 eV above r²SCAN's, whose gap is 0.08 eV with the supercell's settings. Unless it is said below, a deep level stays put while those edges move, so its depth changes by that edge's shift.", "With r²SCAN, VASP also relaxed the states that are stable or nearly so in a larger supercell, of 140 atoms whose images lie 13.6 Å apart, and corrected them likewise. That changed their energies by −0.05 eV at +2 and +0.10 eV at +1. In that cell they and the perfect crystal were last relaxed with four k-points in place of one, which by itself changed their energies by up to 0.02 eV. One more state was run in that cell, but at a charge of +3, a carrier that was held in the first cell didn't stay localised there by our test, which can be too strict, so its energy is less sure. The results include those changes, while the structures are the first cell's. Any other charge takes the change of the nearest one that was repeated. Counting from the valence-band top, the first cell alone gave (+2/+1) shallow, about 0.021 eV from the conduction-band bottom by a hydrogen-like model; (+1/0) shallow, under 0.01 eV from the conduction-band bottom by a hydrogen-like model.", "The level (+2/+1) is shallow: no deeper state of its electron was found by a search that began in PBEsol, and a hydrogen-like model with a calculated band mass of 0.062 free-electron masses binds it by roughly 0.021 eV. The level (+1/0) is shallow: no deeper state of its electron was found by a search that began in PBEsol, and a hydrogen-like model with a calculated band mass of 0.062 free-electron masses binds it by under 0.01 eV.", "At a charge of +2, it has 4 N at 1.95 Å, where In had 4 N at 2.16 Å.", "By these energies the crystal can't form from N₂ at 1000 K and 1 bar (−1.03 eV for N), so the growth that needs the least of that gas is taken, whether or not it is the best.", "Where Rh has a partly filled d or f shell, its levels are less sure, since r²SCAN misplaces such a shell. No search was made for a distortion that traps its electron on the host's atoms, and one so light is taken to stay free.", "With the Fermi level at the valence-band top, the formation energy is 4.49 eV at a charge of +4. By these runs that charge is never stable, and in a larger cell the defect may not keep it.", "The chemical potentials rest on energies at 0 K in r²SCAN, by our DFT code, of the elements, the host and any competing phases, each relaxed within its symmetry and searched for lower magnetic states in small cells. Those phases were picked from lists of known and predicted crystals by earlier calculations and learned potentials' estimates, so one may have been missed. Unmeasured cells that seem to be only the host with a little of the guest weren't counted.", "The potentials depend on a compound of which our lists have no measured structure. If it isn't really so stable, the defect would usually cost less."], "on HSE06": ["Our DFT code then relaxed the perfect cell and five of the defect's structures in HSE06, on the same lattice. The perfect cell's atoms hardly moved. The valence-band top and the gap of 0.68 eV are HSE06's by our DFT code for the crystal's own cell, whose atoms were relaxed likewise, but on a k-mesh and with its symmetry kept. That hardly changed the gap.", "At each structure's end our DFT code searched for a lower electronic state, with the net spin free. The atoms were held in that search, so it can miss a state that is lower only once they have moved. For the states that count it found none more than 0.03 eV lower.", "With r²SCAN, VASP also relaxed the states that are stable or nearly so in a larger supercell, of 140 atoms whose images lie 13.6 Å apart, and corrected them likewise. That changed their energies by −0.05 eV at +2 and +0.10 eV at +1. In that cell they and the perfect crystal were last relaxed with four k-points in place of one, which by itself changed their energies by up to 0.02 eV. One more state was run in that cell, but at a charge of +3, a carrier that was held in the first cell didn't stay localised there by our test, which can be too strict, so its energy is less sure. HSE06 wasn't run in that cell, and its energies at those charges are given the same changes. Any other charge takes the change of the nearest one that was repeated.", "As the Fermi level rises through the gap, the defect's charge goes from +2 to +1, then 0. (+2/+1) is shallow: no deeper state of its electron was found, and a hydrogen-like model with a calculated band mass of 0.062 free-electron masses binds it by roughly 0.021 eV. (+1/0) is shallow: no deeper state of its electron was found, and a hydrogen-like model with a calculated band mass of 0.062 free-electron masses binds it by under 0.01 eV. No negative state was found to be stable in the gap.", "Counting from the valence-band top, the study from r²SCAN's energies, in the same gap, has (+2/+1) shallow, about 0.021 eV from the conduction-band bottom by a hydrogen-like model; (+1/0) shallow, under 0.01 eV from the conduction-band bottom by a hydrogen-like model.", "At a charge of +2, it has 4 N at 1.94 Å, where In had 4 N at 2.16 Å.", "The defect's own relaxation in HSE06 gained 0.07 eV at +4, 0.06 eV at +3, 0.01 eV at +2, 0.04 eV at +1 and 0.04 eV at 0.", "Where Rh has a partly filled d or f shell, its levels are less sure, since its starting structures and spins come from semilocal functionals, and a hybrid too can misplace such a shell. No search was made for a distortion that traps its electron on the host's atoms, and one so light is taken to stay free.", "A shallow level's depth isn't the hybrid's own, since the model takes the mass and permittivity that the study in r²SCAN used."], "on DD-RSH-CAM": ["Our DFT code then relaxed the perfect cell and five of the defect's structures in DD-RSH-CAM, on the same lattice. The perfect cell's atoms hardly moved. The valence-band top and the gap of 0.68 eV are DD-RSH-CAM's by our DFT code for the crystal's own cell, whose atoms were relaxed likewise, but on a k-mesh and with its symmetry kept. That hardly changed the gap. DD-RSH-CAM's share of exact exchange falls from 100% at short range to 14% at long range, which is the inverse of the crystal's electronic permittivity, and is half way between at 0.4 Å.", "At each structure's end our DFT code searched for a lower electronic state, with the net spin free. The atoms were held in that search, so it can miss a state that is lower only once they have moved. For the states that count it found none more than 0.03 eV lower.", "With r²SCAN, VASP also relaxed the states that are stable or nearly so in a larger supercell, of 140 atoms whose images lie 13.6 Å apart, and corrected them likewise. That changed their energies by −0.05 eV at +2 and +0.10 eV at +1. In that cell they and the perfect crystal were last relaxed with four k-points in place of one, which by itself changed their energies by up to 0.02 eV. One more state was run in that cell, but at a charge of +3, a carrier that was held in the first cell didn't stay localised there by our test, which can be too strict, so its energy is less sure. DD-RSH-CAM wasn't run in that cell, and its energies at those charges are given the same changes. Any other charge takes the change of the nearest one that was repeated.", "As the Fermi level rises through the gap, the defect's charge goes from +2 to +1, then 0. (+2/+1) is shallow: no deeper state of its electron was found, and a hydrogen-like model with a calculated band mass of 0.062 free-electron masses binds it by roughly 0.021 eV. (+1/0) is shallow: no deeper state of its electron was found, and a hydrogen-like model with a calculated band mass of 0.062 free-electron masses binds it by under 0.01 eV. No negative state was found to be stable in the gap.", "Counting from the valence-band top, the study from r²SCAN's energies, in HSE06's gap of 0.7 eV, has (+2/+1) shallow, about 0.021 eV from the conduction-band bottom by a hydrogen-like model; (+1/0) shallow, under 0.01 eV from the conduction-band bottom by a hydrogen-like model.", "At a charge of +2, it has 4 N at 1.93 Å, where In had 4 N at 2.16 Å.", "The defect's own relaxation in DD-RSH-CAM gained 0.15 eV at +4, 0.08 eV at +3, 0.02 eV at +2, 0.04 eV at +1 and 0.06 eV at 0.", "Where Rh has a partly filled d or f shell, its levels are less sure, since its starting structures and spins come from semilocal functionals, and a hybrid too can misplace such a shell. No search was made for a distortion that traps its electron on the host's atoms, and one so light is taken to stay free.", "A shallow level's depth isn't the hybrid's own, since the model takes the mass and permittivity that the study in r²SCAN used."]}, "run_times": ["HSE06 single point, with a search for lower states, in our DFT code (72 atoms): 283 s on 8 vCPUs (AMD EPYC).", "HSE06 relaxation, with a search for lower states, in our DFT code, 6 runs (72 atoms): 118 to 1,429 s each on 8 vCPUs (AMD EPYC, Intel Xeon).", "HSE06 band edges of the host in our DFT code (4 atoms): 7 s on 16 vCPUs (AMD EPYC).", "HSE06 relaxation of the host's own cell in our DFT code (4 atoms): 11 s on 8 vCPUs (AMD EPYC).", "DD-RSH-CAM single point, with a search for lower states, in our DFT code (72 atoms): 389 s on 8 vCPUs (AMD EPYC).", "DD-RSH-CAM relaxation, with a search for lower states, in our DFT code, 6 runs (72 atoms): 257 to 4,751 s each on 8 vCPUs (AMD EPYC, Intel Xeon).", "DD-RSH-CAM band edges of the host in our DFT code, 2 runs (4 atoms): 10 to 19 s each on 16 vCPUs (AMD EPYC, Intel Xeon).", "DD-RSH-CAM relaxation of the host's own cell in our DFT code (4 atoms): 12 s on 8 vCPUs (AMD EPYC).", "HSE06 single point of a reference in our DFT code, 2 runs (1 atoms): 24 to 35 s each on 8 vCPUs (AMD EPYC).", "r²SCAN single point, with a search for lower states, in our DFT code, 2 runs (72 atoms): 39 to 60 s each on 8 vCPUs (AMD EPYC).", "r²SCAN single point of a reference in our DFT code, 2 runs (1 atoms): 5 s each on 8 vCPUs (AMD EPYC, Intel Xeon)."]}